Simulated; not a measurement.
{"series": "H, at the dangling bond that H116 leaves in a stack of HfO₂/SiO₂ on Si(001), and in stacks of the same bonding, by the channel's share of Ge", "what_changes": "the channel's share of Ge", "about": "These values are gathered from the members' own records, and the series may have further members that aren't given here. A pair of members is compared in the methods that have both. The methods disagree on it if two put it in opposite orders, each by more than any stated margin, and it's otherwise too close to tell if one is within that margin. Signs are counted likewise. A percentage is null where the mean size is within the margin. Agreement between methods doesn't show that they're right.", "quantities": [{"quantity": "the binding energy against the free atoms or radicals, in eV, with the Fermi level at mid-gap in the material that each member names", "methods_and_checks": [{"for": ["0%: a dangling bond on Si, backed by three Si, with Si"], "about": "Plane-wave PAW DFT, with waves that fade out about a cutoff of 510 eV and end at 561, the one k-point (¼, ¼, ¼) and 0.01 eV of Gaussian smearing. The meta-GGA r²SCAN and the screened hybrid HSE06 each relaxed all the atoms, at a fixed lattice. The learned potential PET-MAD proposed the forms. Each defect is in its lowest held charge, and a group such as OH is whole unless a note says otherwise. A layer's band edges are calculated apart, in the same functional on a k-mesh, and lined up by the potential at its inner atoms. They are the bulk material's, and lack a thin layer's confinement, though a monolayer's are those of the lone sheet. A crystal's have r²SCAN's shift from spin–orbit coupling, which nothing else has, and a glass's lie in the tails of its bands. Against 10 measured activation energies of H₂'s reaction with dangling bonds and of the H's loss, with zero-point terms, HSE06 was 0.35 eV off on average (16% of their size). That missed our marks, but beat predicting no change between like cases. The others' mean misses were: HISS 0.36 eV (17%), r²SCAN 0.39 eV (18%). At the Si and Ge of a channel, its barriers counted from H₂ in the gas were on average 0.33 eV too low (21%), and its energies to free an H atom 0.48 eV too high (18%). Some of the measured barriers count from H₂ dissolved in the oxide, which could move that first error by 0.1 eV (6%) either way. Those are all in Si, SiGe, SiC or SiO₂, and no other material's, passivant's or step's energy was checked. r²SCAN's anharmonic X–H stretches were on average 2.6% from 12 measured ones, some of them on free surfaces. That failed our check, as it did no better between like cases than predicting no change. Against 10 measured levels of dangling bonds at Si and SiC under SiO₂, HSE06 was 0.58 eV off on average (28% of the gap). That failed our check, as it did no better between like cases than predicting no change. On Si its +1/0 levels were on average 0.31 eV too low (28%), and its 0/−1 levels 0.13 eV too high (12%). On SiC those of a C adatom over a second-layer C, which may not be the measured centre, were 2.01 eV too high (62%). Against 46 measured levels of main-group defects in bulk crystals, placed in the middle of such stacks' channels, HSE06 gave a value for 43, and was 0.13 eV off on average (7% of the gap). That missed our marks, but beat predicting no change between like cases. Against 24 measured levels of transition metals placed likewise, HSE06 was 0.18 eV off on average (13% of the gap). That passed our check. Against 9 measured levels in insulators, which are less surely assigned, HSE06 gave a value for 7, and was 0.54 eV off on average (8% of the insulator's calculated gap), mostly too low. That missed our marks, but beat predicting no change between like cases. Against 36 measured valence offsets at insulators, HSE06 was 0.73 eV off on average (36% of their size), mostly too low. That missed our marks, but beat predicting no change between like cases. HSE06's isotropic hyperfine couplings were a median of 22% from 9 measured ones. That missed our marks, but beat predicting no change between like cases. For HfO₂/SiO₂ on Si(001), the HSE06 barrier for holes from Si into amorphous SiO₂, as a mean over its interfaces, is 0.61 eV (14%) under the median of 4 laboratories' measurements. For HfO₂/SiO₂ on Si(001), the HSE06 barrier for holes from amorphous HfO₂ into amorphous SiO₂, as a mean over its interfaces, is 0.54 eV (53%) under the median of 2 laboratories' measurements. For HfO₂/SiO₂ on Si(001), the HSE06 barrier for electrons from the valence edge of Si into amorphous SiO₂, as a mean over its interfaces, is 0.63 eV (15%) under the median of 2 laboratories' measurements. "}, {"for": ["25%: a dangling bond on Si, backed by two Ge and one Si, with Si₀.₇₅Ge₀.₂₅"], "about": "Plane-wave PAW DFT, with waves that fade out about a cutoff of 510 eV and end at 561, the one k-point (¼, ¼, ¼) and 0.01 eV of Gaussian smearing. The meta-GGA r²SCAN and the screened hybrid HSE06 each relaxed all the atoms, at a fixed lattice. The learned potential PET-MAD proposed the forms. Each defect is in its lowest held charge, and a group such as OH is whole unless a note says otherwise. A layer's band edges are calculated apart, in the same functional on a k-mesh, and lined up by the potential at its inner atoms. They are the bulk material's, and lack a thin layer's confinement, though a monolayer's are those of the lone sheet. A crystal's have r²SCAN's shift from spin–orbit coupling, which nothing else has, and a glass's lie in the tails of its bands. Against 10 measured activation energies of H₂'s reaction with dangling bonds and of the H's loss, with zero-point terms, HSE06 was 0.35 eV off on average (16% of their size). That missed our marks, but beat predicting no change between like cases. The others' mean misses were: HISS 0.36 eV (17%), r²SCAN 0.39 eV (18%). At the Si and Ge of a channel, its barriers counted from H₂ in the gas were on average 0.33 eV too low (21%), and its energies to free an H atom 0.48 eV too high (18%). Some of the measured barriers count from H₂ dissolved in the oxide, which could move that first error by 0.1 eV (6%) either way. Those are all in Si, SiGe, SiC or SiO₂, and no other material's, passivant's or step's energy was checked. r²SCAN's anharmonic X–H stretches were on average 2.6% from 12 measured ones, some of them on free surfaces. That failed our check, as it did no better between like cases than predicting no change. Against 10 measured levels of dangling bonds at Si and SiC under SiO₂, HSE06 was 0.58 eV off on average (28% of the gap). That failed our check, as it did no better between like cases than predicting no change. On Si its +1/0 levels were on average 0.31 eV too low (28%), and its 0/−1 levels 0.13 eV too high (12%). On SiC those of a C adatom over a second-layer C, which may not be the measured centre, were 2.01 eV too high (62%). Against 46 measured levels of main-group defects in bulk crystals, placed in the middle of such stacks' channels, HSE06 gave a value for 43, and was 0.13 eV off on average (7% of the gap). That missed our marks, but beat predicting no change between like cases. Against 24 measured levels of transition metals placed likewise, HSE06 was 0.18 eV off on average (13% of the gap). That passed our check. Against 9 measured levels in insulators, which are less surely assigned, HSE06 gave a value for 7, and was 0.54 eV off on average (8% of the insulator's calculated gap), mostly too low. That missed our marks, but beat predicting no change between like cases. Against 36 measured valence offsets at insulators, HSE06 was 0.73 eV off on average (36% of their size), mostly too low. That missed our marks, but beat predicting no change between like cases. HSE06's isotropic hyperfine couplings were a median of 22% from 9 measured ones. That missed our marks, but beat predicting no change between like cases. For HfO₂/SiO₂ on Si₀.₇₅Ge₀.₂₅(001), the HSE06 barrier for holes from amorphous HfO₂ into amorphous SiO₂, as a mean over its interfaces, is 0.54 eV (53%) under the median of 2 laboratories' measurements. "}, {"for": ["50%: a dangling bond on Si, backed by two Si and one Ge, with Si₀.₅Ge₀.₅"], "about": "Plane-wave PAW DFT, with waves that fade out about a cutoff of 510 eV and end at 561, the one k-point (¼, ¼, ¼) and 0.01 eV of Gaussian smearing. The meta-GGA r²SCAN and the screened hybrid HSE06 each relaxed all the atoms, at a fixed lattice. The learned potential PET-MAD proposed the forms. Each defect is in its lowest held charge, and a group such as OH is whole unless a note says otherwise. A layer's band edges are calculated apart, in the same functional on a k-mesh, and lined up by the potential at its inner atoms. They are the bulk material's, and lack a thin layer's confinement, though a monolayer's are those of the lone sheet. A crystal's have r²SCAN's shift from spin–orbit coupling, which nothing else has, and a glass's lie in the tails of its bands. Against 10 measured activation energies of H₂'s reaction with dangling bonds and of the H's loss, with zero-point terms, HSE06 was 0.35 eV off on average (16% of their size). That missed our marks, but beat predicting no change between like cases. The others' mean misses were: HISS 0.36 eV (17%), r²SCAN 0.39 eV (18%). At the Si and Ge of a channel, its barriers counted from H₂ in the gas were on average 0.33 eV too low (21%), and its energies to free an H atom 0.48 eV too high (18%). Some of the measured barriers count from H₂ dissolved in the oxide, which could move that first error by 0.1 eV (6%) either way. Those are all in Si, SiGe, SiC or SiO₂, and no other material's, passivant's or step's energy was checked. r²SCAN's anharmonic X–H stretches were on average 2.6% from 12 measured ones, some of them on free surfaces. That failed our check, as it did no better between like cases than predicting no change. Against 10 measured levels of dangling bonds at Si and SiC under SiO₂, HSE06 was 0.58 eV off on average (28% of the gap). That failed our check, as it did no better between like cases than predicting no change. On Si its +1/0 levels were on average 0.31 eV too low (28%), and its 0/−1 levels 0.13 eV too high (12%). On SiC those of a C adatom over a second-layer C, which may not be the measured centre, were 2.01 eV too high (62%). Against 46 measured levels of main-group defects in bulk crystals, placed in the middle of such stacks' channels, HSE06 gave a value for 43, and was 0.13 eV off on average (7% of the gap). That missed our marks, but beat predicting no change between like cases. Against 24 measured levels of transition metals placed likewise, HSE06 was 0.18 eV off on average (13% of the gap). That passed our check. Against 9 measured levels in insulators, which are less surely assigned, HSE06 gave a value for 7, and was 0.54 eV off on average (8% of the insulator's calculated gap), mostly too low. That missed our marks, but beat predicting no change between like cases. Against 36 measured valence offsets at insulators, HSE06 was 0.73 eV off on average (36% of their size), mostly too low. That missed our marks, but beat predicting no change between like cases. HSE06's isotropic hyperfine couplings were a median of 22% from 9 measured ones. That missed our marks, but beat predicting no change between like cases. For HfO₂/SiO₂ on Si₀.₅Ge₀.₅(001), the HSE06 barrier for holes from amorphous HfO₂ into amorphous SiO₂, as a mean over its interfaces, is 0.54 eV (53%) under the median of 2 laboratories' measurements. For HfO₂/SiO₂ on Si₀.₅Ge₀.₅(001), the HSE06 barrier for electrons from Si₀.₅Ge₀.₅ into amorphous SiO₂, as a mean over its interfaces, is 0.75 eV (24%) under one laboratory's measurement. "}], "members": [{"member": "0%: a dangling bond on Si, backed by three Si, with Si", "note": "Bare: In r²SCAN the search found a lower electronic state for charge +1, whose energy is given without a relaxation of its own.", "HSE06": 3.3, "HISS": 3.37, "r²SCAN": 3.32}, {"member": "25%: a dangling bond on Si, backed by two Ge and one Si, with Si₀.₇₅Ge₀.₂₅", "HSE06": 3.32, "HISS": 3.4, "r²SCAN": 3.34}, {"member": "50%: a dangling bond on Si, backed by two Si and one Ge, with Si₀.₅Ge₀.₅", "note": "At mid-gap HSE06 has the charge −1 when bare, and 0 with the passivant.", "HSE06": 3.22, "HISS": 3.38, "r²SCAN": 3.2}], "agreement": {"margin": 0.05, "all methods": {"on_each_member's_sign": {"agree": 3, "disagree": 0}, "on_each_pair's_order": {"agree": 0, "disagree": 0, "too_close_to_tell": 3}}, "HISS against HSE06": {"on_each_member's_sign": {"agree": 3, "disagree": 0}, "on_each_pair's_order": {"agree": 0, "disagree": 0, "too_close_to_tell": 3}, "mean_difference": 0.103, "mean_absolute_difference_as_percent_of_the_mean_size": 3.2, "mean_absolute_difference_in_changes_between_members_as_percent_of_their_mean_size": 90.0}, "r²SCAN against HSE06": {"on_each_member's_sign": {"agree": 3, "disagree": 0}, "on_each_pair's_order": {"agree": 2, "disagree": 0, "too_close_to_tell": 1}, "mean_difference": 0.00667, "mean_absolute_difference_as_percent_of_the_mean_size": 0.6, "mean_absolute_difference_in_changes_between_members_as_percent_of_their_mean_size": 40.0}}}, {"quantity": "the energy that passivation takes up, in eV, with atoms exchanged with their elements and the Fermi level at mid-gap in the material that each member names", "methods_and_checks": [{"for": ["0%: a dangling bond on Si, backed by three Si, with Si"], "about": "Plane-wave PAW DFT, with waves that fade out about a cutoff of 510 eV and end at 561, the one k-point (¼, ¼, ¼) and 0.01 eV of Gaussian smearing. The meta-GGA r²SCAN and the screened hybrid HSE06 each relaxed all the atoms, at a fixed lattice. The learned potential PET-MAD proposed the forms. Each defect is in its lowest held charge, and a group such as OH is whole unless a note says otherwise. A layer's band edges are calculated apart, in the same functional on a k-mesh, and lined up by the potential at its inner atoms. They are the bulk material's, and lack a thin layer's confinement, though a monolayer's are those of the lone sheet. A crystal's have r²SCAN's shift from spin–orbit coupling, which nothing else has, and a glass's lie in the tails of its bands. Against 10 measured activation energies of H₂'s reaction with dangling bonds and of the H's loss, with zero-point terms, HSE06 was 0.35 eV off on average (16% of their size). That missed our marks, but beat predicting no change between like cases. The others' mean misses were: HISS 0.36 eV (17%), r²SCAN 0.39 eV (18%). At the Si and Ge of a channel, its barriers counted from H₂ in the gas were on average 0.33 eV too low (21%), and its energies to free an H atom 0.48 eV too high (18%). Some of the measured barriers count from H₂ dissolved in the oxide, which could move that first error by 0.1 eV (6%) either way. Those are all in Si, SiGe, SiC or SiO₂, and no other material's, passivant's or step's energy was checked. r²SCAN's anharmonic X–H stretches were on average 2.6% from 12 measured ones, some of them on free surfaces. That failed our check, as it did no better between like cases than predicting no change. Against 10 measured levels of dangling bonds at Si and SiC under SiO₂, HSE06 was 0.58 eV off on average (28% of the gap). That failed our check, as it did no better between like cases than predicting no change. On Si its +1/0 levels were on average 0.31 eV too low (28%), and its 0/−1 levels 0.13 eV too high (12%). On SiC those of a C adatom over a second-layer C, which may not be the measured centre, were 2.01 eV too high (62%). Against 46 measured levels of main-group defects in bulk crystals, placed in the middle of such stacks' channels, HSE06 gave a value for 43, and was 0.13 eV off on average (7% of the gap). That missed our marks, but beat predicting no change between like cases. Against 24 measured levels of transition metals placed likewise, HSE06 was 0.18 eV off on average (13% of the gap). That passed our check. Against 9 measured levels in insulators, which are less surely assigned, HSE06 gave a value for 7, and was 0.54 eV off on average (8% of the insulator's calculated gap), mostly too low. That missed our marks, but beat predicting no change between like cases. Against 36 measured valence offsets at insulators, HSE06 was 0.73 eV off on average (36% of their size), mostly too low. That missed our marks, but beat predicting no change between like cases. HSE06's isotropic hyperfine couplings were a median of 22% from 9 measured ones. That missed our marks, but beat predicting no change between like cases. For HfO₂/SiO₂ on Si(001), the HSE06 barrier for holes from Si into amorphous SiO₂, as a mean over its interfaces, is 0.61 eV (14%) under the median of 4 laboratories' measurements. For HfO₂/SiO₂ on Si(001), the HSE06 barrier for holes from amorphous HfO₂ into amorphous SiO₂, as a mean over its interfaces, is 0.54 eV (53%) under the median of 2 laboratories' measurements. For HfO₂/SiO₂ on Si(001), the HSE06 barrier for electrons from the valence edge of Si into amorphous SiO₂, as a mean over its interfaces, is 0.63 eV (15%) under the median of 2 laboratories' measurements. "}, {"for": ["25%: a dangling bond on Si, backed by two Ge and one Si, with Si₀.₇₅Ge₀.₂₅"], "about": "Plane-wave PAW DFT, with waves that fade out about a cutoff of 510 eV and end at 561, the one k-point (¼, ¼, ¼) and 0.01 eV of Gaussian smearing. The meta-GGA r²SCAN and the screened hybrid HSE06 each relaxed all the atoms, at a fixed lattice. The learned potential PET-MAD proposed the forms. Each defect is in its lowest held charge, and a group such as OH is whole unless a note says otherwise. A layer's band edges are calculated apart, in the same functional on a k-mesh, and lined up by the potential at its inner atoms. They are the bulk material's, and lack a thin layer's confinement, though a monolayer's are those of the lone sheet. A crystal's have r²SCAN's shift from spin–orbit coupling, which nothing else has, and a glass's lie in the tails of its bands. Against 10 measured activation energies of H₂'s reaction with dangling bonds and of the H's loss, with zero-point terms, HSE06 was 0.35 eV off on average (16% of their size). That missed our marks, but beat predicting no change between like cases. The others' mean misses were: HISS 0.36 eV (17%), r²SCAN 0.39 eV (18%). At the Si and Ge of a channel, its barriers counted from H₂ in the gas were on average 0.33 eV too low (21%), and its energies to free an H atom 0.48 eV too high (18%). Some of the measured barriers count from H₂ dissolved in the oxide, which could move that first error by 0.1 eV (6%) either way. Those are all in Si, SiGe, SiC or SiO₂, and no other material's, passivant's or step's energy was checked. r²SCAN's anharmonic X–H stretches were on average 2.6% from 12 measured ones, some of them on free surfaces. That failed our check, as it did no better between like cases than predicting no change. Against 10 measured levels of dangling bonds at Si and SiC under SiO₂, HSE06 was 0.58 eV off on average (28% of the gap). That failed our check, as it did no better between like cases than predicting no change. On Si its +1/0 levels were on average 0.31 eV too low (28%), and its 0/−1 levels 0.13 eV too high (12%). On SiC those of a C adatom over a second-layer C, which may not be the measured centre, were 2.01 eV too high (62%). Against 46 measured levels of main-group defects in bulk crystals, placed in the middle of such stacks' channels, HSE06 gave a value for 43, and was 0.13 eV off on average (7% of the gap). That missed our marks, but beat predicting no change between like cases. Against 24 measured levels of transition metals placed likewise, HSE06 was 0.18 eV off on average (13% of the gap). That passed our check. Against 9 measured levels in insulators, which are less surely assigned, HSE06 gave a value for 7, and was 0.54 eV off on average (8% of the insulator's calculated gap), mostly too low. That missed our marks, but beat predicting no change between like cases. Against 36 measured valence offsets at insulators, HSE06 was 0.73 eV off on average (36% of their size), mostly too low. That missed our marks, but beat predicting no change between like cases. HSE06's isotropic hyperfine couplings were a median of 22% from 9 measured ones. That missed our marks, but beat predicting no change between like cases. For HfO₂/SiO₂ on Si₀.₇₅Ge₀.₂₅(001), the HSE06 barrier for holes from amorphous HfO₂ into amorphous SiO₂, as a mean over its interfaces, is 0.54 eV (53%) under the median of 2 laboratories' measurements. "}, {"for": ["50%: a dangling bond on Si, backed by two Si and one Ge, with Si₀.₅Ge₀.₅"], "about": "Plane-wave PAW DFT, with waves that fade out about a cutoff of 510 eV and end at 561, the one k-point (¼, ¼, ¼) and 0.01 eV of Gaussian smearing. The meta-GGA r²SCAN and the screened hybrid HSE06 each relaxed all the atoms, at a fixed lattice. The learned potential PET-MAD proposed the forms. Each defect is in its lowest held charge, and a group such as OH is whole unless a note says otherwise. A layer's band edges are calculated apart, in the same functional on a k-mesh, and lined up by the potential at its inner atoms. They are the bulk material's, and lack a thin layer's confinement, though a monolayer's are those of the lone sheet. A crystal's have r²SCAN's shift from spin–orbit coupling, which nothing else has, and a glass's lie in the tails of its bands. Against 10 measured activation energies of H₂'s reaction with dangling bonds and of the H's loss, with zero-point terms, HSE06 was 0.35 eV off on average (16% of their size). That missed our marks, but beat predicting no change between like cases. The others' mean misses were: HISS 0.36 eV (17%), r²SCAN 0.39 eV (18%). At the Si and Ge of a channel, its barriers counted from H₂ in the gas were on average 0.33 eV too low (21%), and its energies to free an H atom 0.48 eV too high (18%). Some of the measured barriers count from H₂ dissolved in the oxide, which could move that first error by 0.1 eV (6%) either way. Those are all in Si, SiGe, SiC or SiO₂, and no other material's, passivant's or step's energy was checked. r²SCAN's anharmonic X–H stretches were on average 2.6% from 12 measured ones, some of them on free surfaces. That failed our check, as it did no better between like cases than predicting no change. Against 10 measured levels of dangling bonds at Si and SiC under SiO₂, HSE06 was 0.58 eV off on average (28% of the gap). That failed our check, as it did no better between like cases than predicting no change. On Si its +1/0 levels were on average 0.31 eV too low (28%), and its 0/−1 levels 0.13 eV too high (12%). On SiC those of a C adatom over a second-layer C, which may not be the measured centre, were 2.01 eV too high (62%). Against 46 measured levels of main-group defects in bulk crystals, placed in the middle of such stacks' channels, HSE06 gave a value for 43, and was 0.13 eV off on average (7% of the gap). That missed our marks, but beat predicting no change between like cases. Against 24 measured levels of transition metals placed likewise, HSE06 was 0.18 eV off on average (13% of the gap). That passed our check. Against 9 measured levels in insulators, which are less surely assigned, HSE06 gave a value for 7, and was 0.54 eV off on average (8% of the insulator's calculated gap), mostly too low. That missed our marks, but beat predicting no change between like cases. Against 36 measured valence offsets at insulators, HSE06 was 0.73 eV off on average (36% of their size), mostly too low. That missed our marks, but beat predicting no change between like cases. HSE06's isotropic hyperfine couplings were a median of 22% from 9 measured ones. That missed our marks, but beat predicting no change between like cases. For HfO₂/SiO₂ on Si₀.₅Ge₀.₅(001), the HSE06 barrier for holes from amorphous HfO₂ into amorphous SiO₂, as a mean over its interfaces, is 0.54 eV (53%) under the median of 2 laboratories' measurements. For HfO₂/SiO₂ on Si₀.₅Ge₀.₅(001), the HSE06 barrier for electrons from Si₀.₅Ge₀.₅ into amorphous SiO₂, as a mean over its interfaces, is 0.75 eV (24%) under one laboratory's measurement. "}], "members": [{"member": "0%: a dangling bond on Si, backed by three Si, with Si", "note": "Bare: In r²SCAN the search found a lower electronic state for charge +1, whose energy is given without a relaxation of its own.", "HSE06": -1.03, "HISS": -1.11, "r²SCAN": -0.99}, {"member": "25%: a dangling bond on Si, backed by two Ge and one Si, with Si₀.₇₅Ge₀.₂₅", "HSE06": -1.05, "HISS": -1.13, "r²SCAN": -1.0}, {"member": "50%: a dangling bond on Si, backed by two Si and one Ge, with Si₀.₅Ge₀.₅", "note": "At mid-gap HSE06 has the charge −1 when bare, and 0 with the passivant.", "HSE06": -0.96, "HISS": -1.12, "r²SCAN": -0.86}], "agreement": {"margin": 0.05, "all methods": {"on_each_member's_sign": {"agree": 3, "disagree": 0}, "on_each_pair's_order": {"agree": 0, "disagree": 0, "too_close_to_tell": 3}}, "HISS against HSE06": {"on_each_member's_sign": {"agree": 3, "disagree": 0}, "on_each_pair's_order": {"agree": 0, "disagree": 0, "too_close_to_tell": 3}, "mean_difference": -0.107, "mean_absolute_difference_as_percent_of_the_mean_size": 10.5, "mean_absolute_difference_in_changes_between_members_as_percent_of_their_mean_size": 88.9}, "r²SCAN against HSE06": {"on_each_member's_sign": {"agree": 3, "disagree": 0}, "on_each_pair's_order": {"agree": 2, "disagree": 0, "too_close_to_tell": 1}, "mean_difference": 0.0633, "mean_absolute_difference_as_percent_of_the_mean_size": 6.3, "mean_absolute_difference_in_changes_between_members_as_percent_of_their_mean_size": 66.7}}}]}